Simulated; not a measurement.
{"formula": "Ba2Sr5Ca", "space_group": "Pbam", "property": "a calculation that gave no result", "of": {"calculation": "small strains"}, "method": {"name": "small strains, for the crystal as relaxed in r²SCAN", "program": "The DFT code for the ground state"}, "caution": "The crystal's structure or ground state is in some doubt; see the notes after the results.", "structure": {"cell": {"a": 9.584, "b": 19.454, "c": 4.905}, "sites": [["Ba", "4g", 0.244, 0.3784, 0], ["Sr", "2b", 0, 0, 0.5], ["Sr", "4g", 0.2582, 0.1213, 0], ["Sr", "4h", -0.0014, 0.7526, 0.5], ["Ca", "2d", 0, 0.5, 0.5]], "relaxed_in": "r²SCAN", "starting_structure": "a calculated one from the Alexandria database"}, "ground_state": {"method": "r²SCAN", "program": "dft", "energy_above_hull_meV_per_atom": 6, "magnetic_order": "ferromagnetic", "kind_of_order_is_decided_in_this_method": false}, "notes_on_the_results": {"notes": ["A strained cell's calculation didn't finish.", "The remaining notes are on the crystal's structure and ground state.", "The crystal's relaxation moved far from the starting structure.", "The magnetic order is undecided, since a rougher run with opposed spins, which are slight within the atomic spheres, ended near or below parallel spins and wasn't followed up. DFT often gives a metal weak moments that the real one lacks, so this one's may not be real."]}, "run_times": {"this_calculation": ["r²SCAN relaxation in a fixed cell for the elastic constants, 6 runs (16 atoms, 364 k-points, spin-polarised): from 6.2 min (4 steps) to 22 min (3 steps) on 16 vCPUs, summing to 81 min.", "r²SCAN relaxation in a fixed cell for the elastic constants, with its SCF unconverged, 13 runs (16 atoms, 364 k-points, spin-polarised): 13 to 79 min each on 16 vCPUs, summing to 8.8 h.", "r²SCAN relaxation in a fixed cell for the elastic constants, 5 runs (16 atoms, 364 k-points, spin-polarised): from 54 min to 2.3 h (both of those: 3 steps) on 16 vCPUs (Intel Xeon), summing to 9.0 h.", "r²SCAN single point for the elastic constants (16 atoms, 364 k-points, spin-polarised): 15 min on 16 vCPUs (Intel Xeon).", "r²SCAN relaxation in a fixed cell for the elastic constants, unfinished (16 atoms, 364 k-points, spin-polarised): 5.6 h on 16 vCPUs (Intel Xeon).", "Together these used 400 vCPU-hours."]}}